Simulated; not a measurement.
{"formula": "HoB6O9(OH)3", "space_group": "R3c", "property": "refractive index and optical absorption", "method": {"name": "r²SCAN by independent particles, moved to HSE06's gap, without excitons, local fields, phonons or spin–orbit coupling", "program": "our DFT code", "known_error": "We have no test with 4f electrons held in the core, and in our tests on 54 other crystals with direct gaps over 1.2 eV, it missed the refractive index measured below the gap by 3% on average."}, "notes": ["The 4f electrons of Ho are held in the core, so every transition from or to them is missing, and the real crystal can absorb light below these onsets.", "The onsets share the error of HSE06's gap. In our tests on 19 crystals other than halides to which it gave over 6 eV, HSE06 missed the measured gap, mostly an edge of absorption, by 0.65 eV on average, and was usually too narrow.", "The remaining notes are on the crystal's structure and ground state.", "Ho is calculated as trivalent, with its 4f electrons held in the core, so their moment and levels are left out. Its PAW file is pslibrary's, regenerated with an added f projector that was set by agreement with VASP.", "The gap in r²SCAN is usually too narrow, but the 4f levels that are left out, above all Pr's and Tb's, can really lie inside a wide gap, and make the real one narrower still."], "structure": {"cell": {"a": 8.386, "c": 20.508}, "sites": [["Ho", "6a", 0, 0, 0.0006], ["H", "18b", 0.0941, 0.5392, 0.0532], ["B", "18b", 0.0048, 0.2958, 0.583], ["B", "18b", 0.0996, 0.4216, 0.8006], ["O", "18b", 0.059, 0.2314, 0.926], ["O", "18b", 0.0877, 0.2232, 0.0823], ["O", "18b", 0.0895, 0.3456, 0.1845], ["O", "18b", 0.1348, 0.3341, 0.3006]], "relaxed_in": "r²SCAN", "starting_structure": "a guess, made by putting other elements into another crystal's structure, and relaxing or resizing it with learned potentials"}, "values": {"refractive_index_at_long_wavelengths": 1.59, "electronic_permittivity": 2.52, "refractive_index_at_589_nm": 1.6, "refractive_index_at_589_nm_by_polarisation": {"across c": 1.59, "along c": 1.62}, "birefringence_at_long_wavelengths": 0.029, "birefringence_at_589_nm": 0.03, "abbe_number": 87, "onset_of_direct_absorption_at_1_per_μm_eV": 8.51, "onset_above_band_gap_eV": 0.54, "onset_of_direct_absorption_at_10_per_μm_eV": 8.91, "direct_absorption_at_589_nm_per_μm": 0, "efficiency_of_an_ideal_solar_cell_0.5_μm_thick_by_direct_absorption_percent": 0.0}, "ground_state": {"method": "r²SCAN", "program": "our DFT code", "energy_above_hull_meV_per_atom": 0, "magnetic_order_without_4f_moments": "none"}, "notes_on_the_results": {"notes": ["Every transition is moved up by 1.20 eV, which makes the least direct gap 7.98 eV, as in HSE06. That is also its band gap, to within 0.02 eV.", "The transition across r²SCAN's least direct gap, at Γ, is forbidden or nearly so: its Kane energy 2|p|²/m is under 0.01 eV. The first transition at that point whose mean Kane energy is 1 eV or more lies 0.73 eV higher.", "Direct absorption that is under 1 per μm, but can still matter in a thick piece, begins at the least direct gap of 7.98 eV.", "Some polarisation reaches 1 per μm at 8.47 eV, and at 8.68 eV all of them do, a spread of 0.21 eV. By axis, it is first reached at 8.47 eV across c and 8.68 eV along c.", "Up to 15 eV, the mean ε₂, smoothed by 0.1 eV, has a peak of 3.1 at 10.5 eV."]}, "run_times": {"this_property": ["Our DFT code, HSE06 single point with band energies (44 atoms, 16 k-points, bands at 3 k-points): 2.4 min on 16 vCPUs (Intel Xeon).", "Our DFT code, r²SCAN single point with independent-particle optics (44 atoms, 50 k-points, 230 bands, k·p interpolation between the k-points): 2.6 min on 4 vCPUs (Intel Xeon).", "Our DFT code, r²SCAN single point with independent-particle optics (44 atoms, 50 k-points, 1 k-point for the optics, 91 empty bands): 72 s on 4 vCPUs (Intel Xeon).", "Together these used 54 vCPU-minutes."]}}